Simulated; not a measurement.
{"defect": "Ca in place of Ga", "passivant": "H", "place": "3.2 Å into the GaN from interface 1, the Ga face, (0001), of GaN under SiO₂", "stack": "SiO₂ on the polar faces of GaN", "series": ["H beside an impurity on one Ga site of GaN (at Ga116) in a stack of SiO₂ on the polar faces of GaN, by the impurity"], "model": "The clean cell has 266 atoms and is 11.5 × 11.5 Å in the plane. It repeats 12 Å of GaN and 13 Å of amorphous SiO₂, with no vacuum. In the plane the GaN has r²SCAN's lattice constant (a = 3.184 Å). The film is one small, fully bonded network of about 2.3 g/cm³, which stands in for the glass. Interface 1 has 12 Ga–O bonds to the film. Interface 2 has seven N–Si and four N–Ga bonds to the film, with four Ga atoms in the film beside it. Both faces' bonding was chosen by counting electrons, to fill every bond and to offset the crystal's polarisation. The cell has one threefold Ga atom and three threefold O atoms. The cell is one of 48 networks that were annealed by switching bonds under a model of springs, with six H atoms on chosen sorts of site. The learned potential PET-MAD relaxed the lowest, and r²SCAN chose among eight for a low energy, a clean gap, a small field in the channel and a usual density. The cell was aged until 47 anneals and pushes with PET-MAD proposed nothing that r²SCAN put 0.01 eV lower. r²SCAN then relaxed its atoms and its period. A real interface has many local structures, and this is only one.", "method": "Plane-wave PAW DFT in our DFT code, with waves that fade out about a cutoff of 510 eV and end at 561, the one k-point (¼, ¼, ¼) and 0.01 eV of Gaussian smearing. The meta-GGA r²SCAN and the screened hybrid HSE06 each relaxed all the atoms, at a fixed lattice. The learned potential PET-MAD, which knows no charge, relaxed 52 starts of the bare defect and 138 with the passivant, and proposed their forms. Rough neutral single points, and then the relaxed states' orbitals, suggested which charges could be stable with the Fermi level between about -0.3 and 3.5 eV on HSE06's scale below. No charge past ±4 was tried, nor past ±2 in a cell that differs from the clean one only by an O atom or an added H. r²SCAN relaxed the likeliest forms, and any that were built by rule, with the charge +1, 0 or −1 when bare and +2, +1 or 0 with the passivant. In each charge that the bare defect or the passivated one held, it also relaxed any new form among the lowest two that another learned potential found from those forms and 32 or more distortions. For the bare and the passivated defect that search had two rounds, whose starts and forms are counted together, repeats included. The second had more and other distortions, and handed up to twice as many forms to r²SCAN. HSE06 relaxed the lowest of them, and further starts. Each charge's lowest state was then solved again with a free spin and a search for lower electronic states. A charge counts only if it stays at the defect, and its periodic images are removed by this study's own solution of Komsa and Pasquarello's model for layered dielectrics. The single points are only of the charges that HSE06 holds. So small a cell can't show a shallow level. A layer's band edges are calculated apart, in the same functional on a k-mesh, and lined up by the potential at its inner atoms. They are the bulk material's, and lack a thin layer's confinement, though a monolayer's are those of the lone sheet. A crystal's have r²SCAN's shift from spin–orbit coupling, which nothing else has, and a glass's lie in the tails of its bands. No energy has vibrations or temperature.", "known_errors": "Against 10 measured activation energies of H₂'s reaction with dangling bonds and of the H's loss, with zero-point terms, HSE06 was 0.35 eV off on average (16% of their size). That missed our marks, but beat predicting no change between like cases. The others' mean misses were: HISS 0.36 eV (17%), r²SCAN 0.39 eV (18%). At the Si and Ge of a channel, its barriers counted from H₂ in the gas were on average 0.33 eV too low (21%), and its energies to free an H atom 0.48 eV too high (18%). Some of the measured barriers count from H₂ dissolved in the oxide, which could move that first error by 0.1 eV (6%) either way. Those are all in Si, SiGe, SiC or SiO₂, and no other material's, passivant's or step's energy was checked. r²SCAN's anharmonic X–H stretches were on average 2.6% from 12 measured ones, some of them on free surfaces. That failed our check, as it did no better between like cases than predicting no change. Against 10 measured levels of dangling bonds at Si and SiC under SiO₂, HSE06 was 0.58 eV off on average (28% of the gap). That failed our check, as it did no better between like cases than predicting no change. On Si its +1/0 levels were on average 0.31 eV too low (28%), and its 0/−1 levels 0.13 eV too high (12%). On SiC those of a C adatom over a second-layer C, which may not be the measured centre, were 2.01 eV too high (62%). On the hollow site, which was tried afterwards, its +1/0 level was 0.43 eV too low (13%), and its 0/−1 level 0.92 eV too high (28%). Against 46 measured levels of main-group defects in bulk crystals, placed in the middle of such stacks' channels, HSE06 gave a value for 43, and was 0.13 eV off on average (7% of the gap). That missed our marks, but beat predicting no change between like cases. Against 24 measured levels of transition metals placed likewise, HSE06 was 0.18 eV off on average (13% of the gap). That passed our check. Against 9 measured levels in insulators, which are less surely assigned, HSE06 gave a value for 7, and was 0.54 eV off on average (8% of the insulator's calculated gap), mostly too low. That missed our marks, but beat predicting no change between like cases. Against 36 measured valence offsets at insulators, HSE06 was 0.73 eV off on average (36% of their size), mostly too low. That missed our marks, but beat predicting no change between like cases. HSE06's isotropic hyperfine couplings were a median of 22% from 9 measured ones. That missed our marks, but beat predicting no change between like cases. This stack's HSE06 barrier for holes from GaN into amorphous SiO₂, at its (0001) face, is 1.16 eV (53%) under the median of 4 laboratories' measurements, which span 1.4 eV. This stack's HSE06 barrier for holes from GaN into amorphous SiO₂, at its (000-1) face, is 1.60 eV (60%) under the median of 2 laboratories' measurements, which span 1.1 eV. This stack's HSE06 barrier for electrons from GaN into amorphous SiO₂, at its (0001) face, is 0.31 eV (11%) over one laboratory's measurement. This stack's HSE06 barrier for electrons from GaN into amorphous SiO₂, at its (000-1) face, is 1.10 eV (52%) over one laboratory's measurement. A 4×4 k-mesh moved r²SCAN's formation energies of seven defects by up to 0.03 eV (about 1%) in a stack on Si that is 12 Å wide, and a Si vacancy's by 0.18 eV (about 5%) in one of 11 Å. The search for forms had one round unless the method says two, and it can miss a lower one, above all in a glass. After one round, a harder search put some charge over 0.1 eV lower in r²SCAN in 18 of 70 random defects, by 0.55 eV on average (19% of those formation energies) and up to 1.3. After two, a third round did so in 8 of 50 others, by 0.47 eV on average (23% of those formation energies) and up to 1.0. A state with fewer than two unpaired electrons had our DFT code's light search for lower electronic states, and its standard one lowered none of 180 such states. In 139 defects, VASP's r²SCAN levels on the same structures differed by 0.02 eV on average (0.8% of the first layer's HSE06 gap). In 73 cases drawn at random, a wider search from another seed found a passivated form over 0.1 eV lower in r²SCAN for 21, by up to 3.44 eV (74% of its binding energy). In 69 cases, VASP's r²SCAN binding energy on the same structures differed by 0.03 eV on average (0.5%).", "notes": ["The lone interstitial: In HSE06's charge +1 it brings the new bonds N8–Ga53 and N68–H267. In HSE06's charge −1 it brings the new bonds Ga48–H267, Ga55–H267 and Ga58–H267.", "With the passivant: Other charges were tried only in r²SCAN, which gave none that HSE06 took up. This cell can't show a shallow level.", "With the passivant: In charge 0 it lies 1.1 Å into the GaN from interface 1, the Ga face, (0001), of GaN under SiO₂."], "conventions": "Edges, levels and orbitals count from each functional's own valence edge of GaN, where that layer comes nearest to the bare defect, though a lone interstitial inside that layer counts from the edge at its own place. A built-in field makes that edge vary with depth, which moves any energy that changes the charge. A binding energy is what it takes to remove the passivant, and a reaction energy is negative where passivation gives energy off. An energy at an edge or at mid-gap has the Fermi level there in GaN, and each defect in its lowest held charge. Atoms keep their numbers in the clean stack, added ones follow those, and z runs across the layers. Each near atom is at its periodic image nearest the defect, so a bond may cross the cell's edge. An IAO charge is an atom's charge in our DFT code's intrinsic atomic orbitals.", "band_edges_eV": {"HSE06": {"GaN": {"valence": 0.0, "conduction": 3.21}, "amorphous SiO₂": {"valence": -1.03, "conduction": 6.45}}, "HISS": {"GaN": {"valence": 0.0, "conduction": 4.06}, "amorphous SiO₂": {"valence": -1.32, "conduction": 7.22}}, "TASK": {"GaN": {"valence": 0.0, "conduction": 3.11}, "amorphous SiO₂": {"valence": -0.9, "conduction": 7.6}}, "r²SCAN": {"GaN": {"valence": 0.0, "conduction": 2.36}, "amorphous SiO₂": {"valence": -0.76, "conduction": 5.61}}, "G₀W₀ from HSE06, in the bulk crystal, on HSE06's scale, with no like correction to the defect's levels": {"known_error": "G₀W₀'s edges aren't shown to be better than the hybrids'. It has no vertex terms or vibrations, its gap of Si is 1.41 eV, or 26% over the 1.12 measured at room temperature, and a start from r²SCAN made seven crystals' gaps 6 to 15% narrower.", "GaN": {"valence": -0.8, "conduction": 3.11}}}, "binding_energy_eV": {"against a free H atom": {"with both in charge 0": {"HSE06": 4.63, "HISS": 4.66, "r²SCAN": 4.47}, "at the valence edge": {"HSE06": 4.63, "HISS": 4.66, "r²SCAN": 4.47}, "at mid-gap": {"HSE06": 3.53, "HISS": 3.51, "r²SCAN": 3.44}, "at the conduction edge": {"HSE06": 1.93, "HISS": 1.48, "r²SCAN": 2.26}}, "against interstitial H, as found at one place 4.8 Å into the GaN": {"at the valence edge, where HSE06 gives that the charge +1": {"HSE06": 1.68, "r²SCAN": 2.03}, "at mid-gap, where HSE06 gives that the charge +1": {"HSE06": 2.18, "r²SCAN": 2.19}, "at the conduction edge, where HSE06 gives that the charge −1": {"HSE06": 1.43, "r²SCAN": 1.91}}}, "reaction_energy_at_mid-gap_eV": {"exchanging atoms with H₂ molecules": {"HSE06": -1.27, "HISS": -1.25, "r²SCAN": -1.1}}, "effect on the gap of GaN": {"bare, it has a deep level in the gap; with the passivant, it is neutral across the gap": ["HSE06", "HISS", "r²SCAN"]}, "lowest_held_charges_as_the_Fermi_level_rises_through_that_gap": {"bare": {"HSE06": ["0", "−1"], "HISS": ["0", "−1"], "TASK": ["0", "−1"], "r²SCAN": ["0", "−1"]}, "passivated": {"HSE06": ["0"], "HISS": ["0"], "r²SCAN": ["0"]}}, "charge_transition_levels_eV": {"bare": {"0/−1": {"HSE06": 0.51, "HISS": 0.88, "TASK": 0.06, "r²SCAN": 0.16}}, "passivated": "No deep level was found."}, "agreement_of_the_functionals": {"spread_of_the_binding_energy_at_mid-gap": "0.09 eV, or 3% of HSE06's binding energy", "all_give_the_reaction_with_the_elements_one_sign": true, "all_give_one_effect_on_the_gap": true}, "bare_at_mid-gap_in_HSE06": [{"charge": "−1", "net_spin_moment_mu_B": 0, "atoms": [{"atom": "Ca267", "bonds_angstrom": {"N98": 2.215, "N102": 2.219, "N99": 2.253, "N131": 2.336}, "bond_angles_degrees": [103.6, 105.0, 107.2, 110.4, 113.0, 116.7], "iao_charge": 1.81}], "new_bonds_angstrom": {"N98–Ca267": 2.21, "N99–Ca267": 2.25, "N102–Ca267": 2.22, "N131–Ca267": 2.34}, "largest_move_of_a_host_atom_angstrom": {"within 5 Å": 0.45, "beyond": 0.22}, "included_correction_for_periodic_images_eV": 0.06}], "passivated_in_HSE06": [{"charge": "0", "net_spin_moment_mu_B": 0, "atoms": [{"atom": "Ca267", "bonds_angstrom": {"N98": 2.241, "N99": 2.25, "N102": 2.257, "N131": 2.489}, "bond_angles_degrees": [97.4, 98.4, 99.2, 117.5, 118.1, 121.7], "iao_charge": 1.82}, {"atom": "H268", "bonds_angstrom": {"N131": 1.028}, "iao_charge": 0.34}, {"atom": "Ga137", "bonds_angstrom": {"N124": 1.872, "N132": 1.911, "N121": 1.948}, "bond_angles_degrees": [108.7, 112.2, 119.7], "iao_charge": 0.98, "iao_charge_in_the_clean_stack": 0.98}, {"atom": "O151", "bonds_angstrom": {"Si191": 1.63, "Ga140": 1.921}, "bond_angles_degrees": [130.1], "iao_charge": -0.84, "iao_charge_in_the_clean_stack": -0.81}], "new_bonds_angstrom": {"N98–Ca267": 2.24, "N99–Ca267": 2.25, "N102–Ca267": 2.26, "N131–Ca267": 2.49, "N131–H268": 1.03, "Ga144–O154": 2.08}, "broken_bonds_angstrom": {"Ga137–O151": 2.41}, "largest_move_of_a_host_atom_angstrom": {"within 5 Å": 0.9, "beyond": 0.3}, "included_correction_for_periodic_images_eV": -0.02, "near_atoms_angstrom": {"N131": [-0.05, 0.1, 0.73], "Ca267": [-0.02, -0.04, -1.75], "H268": [0.02, 0.04, 1.75], "Ga143": [-0.56, -1.94, 0.79], "Ga147": [1.97, 0.61, 0.7], "Ga144": [-1.56, 1.4, 0.6], "N132": [-0.91, 3.04, -0.18], "O229": [-0.56, -1.88, 2.62], "O241": [2.19, 0.94, 2.47], "N102": [1.89, 0.51, -2.82], "N98": [-0.47, -1.95, -2.84], "N99": [-1.4, 1.34, -2.88], "Ga113": [0.84, -3.11, -2.12], "Ga118": [3.1, -0.77, -2.16], "Ga117": [-0.91, 3.04, -2.21], "Ga110": [-2.2, -2.33, -2.18], "Ga111": [-3.08, 0.74, -2.28], "O219": [-1.99, 0.03, 3.67], "Si204": [1.8, 2.38, 3.13], "Si197": [-1.38, -1.45, 3.94], "Ga137": [-2.15, 4.43, 0.26], "Ga140": [0.32, -4.96, 0.42], "N121": [-3.96, 3.8, -0.12], "N124": [-1.42, -5.3, -0.36], "O151": [-0.83, 5.56, 1.93], "Si191": [-0.32, -5.56, 3.52]}}], "hydrogen's_vibrations_in_r²SCAN": {"charge": "0", "stretches_with_only_that_bond's_atoms_moving_per_cm": [{"bond": "N131–H268", "length_angstrom": 1.029, "with_H": {"harmonic": 3325, "anharmonic_fundamental": 3170}, "with_D": {"harmonic": 2430, "anharmonic_fundamental": 2347}}], "harmonic_modes_of_its_H_with_all_other_atoms_held_per_cm": [942, 1015, 3221], "their_zero_point_energy_eV": {"H": 0.321, "D": 0.227}}, "higher_forms_with_the_passivant": {"charge 0": {"r²SCAN": [{"eV_higher": 0.13, "net_spin_moment_mu_B": 0, "new_bonds_angstrom": {"N98–Ca267": 2.22, "N99–Ca267": 2.27, "N102–Ca267": 2.23, "N131–Ca267": 2.47, "N131–H268": 1.03}}, {"eV_higher": 0.67, "net_spin_moment_mu_B": 0, "new_bonds_angstrom": {"N98–Ca267": 2.28, "N98–H268": 1.02, "N99–Ca267": 2.25, "N102–Ca267": 2.22, "N131–Ca267": 2.33}}, {"eV_higher": 0.71, "net_spin_moment_mu_B": 0, "new_bonds_angstrom": {"N98–Ca267": 2.22, "N99–Ca267": 2.25, "N102–Ca267": 2.28, "N102–H268": 1.02, "N131–Ca267": 2.33}}, {"eV_higher": 0.86, "net_spin_moment_mu_B": 0, "new_bonds_angstrom": {"N98–Ca267": 2.22, "N99–Ca267": 2.32, "N99–H268": 1.02, "N102–Ca267": 2.22, "N131–Ca267": 2.35}}, {"eV_higher": 1.13, "net_spin_moment_mu_B": 0, "new_bonds_angstrom": {"N98–Ca267": 2.21, "N99–H268": 1.01, "N102–Ca267": 2.23, "N128–Ca267": 2.88, "N131–Ca267": 2.24, "N133–Ca267": 2.88, "Ca267–H268": 2.15}}, {"eV_higher": 1.23, "net_spin_moment_mu_B": 0, "new_bonds_angstrom": {"N98–H268": 1.02, "N99–Ca267": 2.31, "N102–Ca267": 2.19, "N131–Ca267": 2.26, "Ca267–H268": 1.98}}, {"eV_higher": 1.26, "net_spin_moment_mu_B": 0, "new_bonds_angstrom": {"N98–H268": 1.02, "N99–Ca267": 2.23, "N102–Ca267": 2.26, "N131–Ca267": 2.27, "Ca267–H268": 1.99}}, {"eV_higher": 1.59, "net_spin_moment_mu_B": 0, "new_bonds_angstrom": {"N98–Ca267": 2.23, "N99–Ca267": 2.25, "N101–H268": 1.02, "N102–Ca267": 2.22, "N131–Ca267": 2.34}, "broken_bonds_angstrom": {"N101–Ga113": 2.86}}, {"eV_higher": 1.83, "net_spin_moment_mu_B": 0, "new_bonds_angstrom": {"N98–Ca267": 2.22, "N99–Ca267": 2.25, "N101–H268": 1.02, "N102–Ca267": 2.24, "Ga118–H268": 1.91, "N131–Ca267": 2.34}, "broken_bonds_angstrom": {"N101–Ga118": 2.68}}]}}, "charges_tried_and_not_held_with_the_passivant": {"r²SCAN": {"+2": "a hole lay in the stack's own filled states, wholly or in part"}}, "run_times": ["r²SCAN relaxation in our DFT code, 28 runs (266 to 267 atoms): 59 to 561 s each on 16 vCPUs (AMD EPYC, Intel Xeon).", "search of the defect's forms with the learned potential PET-MAD, 6 runs (266 to 267 atoms): 187 to 942 s each on 16 vCPUs (AMD EPYC, Intel Xeon).", "r²SCAN single point with a search for lower states in our DFT code, 4 runs (266 to 267 atoms): 203 to 272 s each on 16 vCPUs (AMD EPYC).", "r²SCAN rough single points on the proposed forms in our DFT code, 20 runs (266 to 267 atoms): 51 to 258 s each on 16 vCPUs (AMD EPYC, AMD EPYC 9755, Intel Xeon 6975P-C, Intel Xeon Platinum 8488C).", "r²SCAN relaxation in our DFT code, 39 runs (266 to 267 atoms): 12 to 30 s each on one H100.", "relaxations with a learned potential, and not DFT, 15 runs (266 to 267 atoms): 4 to 18 s each on one shared H100.", "r²SCAN single point with a search for lower states in our DFT code, 6 runs (266 to 267 atoms): 13 to 32 s each on one H100.", "HSE06 relaxation in our DFT code (266 atoms): 371 s on 16 vCPUs (AMD EPYC).", "HSE06 single point with a search for lower states in our DFT code, 3 runs (266 to 267 atoms): 37 to 42 s each on one H200.", "HSE06 relaxation in our DFT code, 5 runs (266 to 267 atoms): 17 to 52 s each on one H100.", "HSE06 single point with a search for lower states in our DFT code, 4 runs (266 to 267 atoms): 40 to 57 s each on one H100.", "HISS single point with a search for lower states in our DFT code, 3 runs (266 to 267 atoms): 56 to 71 s each on one H100.", "HISS single point with a search for lower states in our DFT code (266 atoms): 93 s on one H200.", "TASK single point with a search for lower states in our DFT code, 2 runs (266 atoms): 13 to 21 s each on one H100.", "TASK single point with a search for lower states in our DFT code (266 atoms): 142 s on 16 vCPUs (AMD EPYC).", "r²SCAN displacements of hydrogen in our DFT code (267 atoms): 874 s on 16 vCPUs (AMD EPYC 9755).", "HSE06 relaxation in our DFT code, 4 runs (267 atoms): 19 to 29 s each on one H200."]}